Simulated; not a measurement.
{"formula": "LiRh(SO4)2", "space_group": "C2/m", "property": "spin–orbit splittings at the band edges", "method": {"name": "r²SCAN with spin–orbit coupling", "program": "dft", "known_error": "In our tests on 11 semiconductors with no atom heavier than tellurium, r²SCAN's split-off energies were typically 5% under the measured ones (in Carrier and Wei, arXiv:cond-mat/0403409), while its gaps are usually too narrow, and its spin splittings have had only one test against measurement (Sakano et al., arXiv:1205.3005)."}, "notes": ["The bands, and so the gap, were made self-consistent with spin–orbit coupling, with no atom moved.", "The crystal has an inversion, which with time reversal keeps every level twofold, so no band's spins are split.", "Coordinates of k are in the reciprocal axes of the conventional cell.", "The remaining notes are on the crystal's structure and ground state.", "In our tests on compounds of Rh, Ir, Pd, Pt or Au with oxygen or a halogen, the gap in r²SCAN was typically 30 to 50% narrower than HSE06's, which may itself be too wide."], "structure": {"cell": {"a": 7.873, "b": 5.174, "c": 6.499, "beta": 92.01}, "sites": [["Li", "2a", 0, 0, 0], ["Rh", "2c", 0, 0, 0.5], ["S", "4i", 0.3473, 0, 0.2672], ["O", "4i", 0.2431, 0, 0.082], ["O", "4i", 0.254, 0, 0.4614], ["O", "8j", 0.0383, 0.2654, 0.7312]], "relaxed_in": "r²SCAN", "starting_structure": "a calculated one, made by putting other elements into a structure from the Materials Project or the Crystallography Open Database and relaxing it with the learned potential PET-OMat"}, "values": {"r²SCAN_gap_without_the_coupling_eV": 1.78, "r²SCAN_gap_with_the_coupling_eV": 1.78, "valence_top_at": "zone-boundary point k = (0.5, 0.5, 0)", "conduction_bottom_at": "zone-boundary point k = (0.5, 0.5, −0.5)", "valence_spin_splitting_meV": 0, "valence_spin_splitting_coefficient_α_eV_Å": 0, "conduction_spin_splitting_meV": 0, "conduction_spin_splitting_coefficient_α_eV_Å": 0}, "ground_state": {"method": "r²SCAN", "program": "dft", "energy_above_hull_meV_per_atom": 0, "magnetic_order": "none"}, "notes_on_the_results": {"notes": ["Without the coupling, neither edge is a threefold level that lies clear of the other bands, so no split-off energy is given."]}, "run_times": {"this_property": ["r²SCAN+SOC single point with band energies (12 atoms, 75 k-points, with a search for the band edges over many further k-points): 8 s on 16 vCPUs (Intel Xeon)."]}}